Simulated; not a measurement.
{"formula": "La2RuRh3As4", "space_group": "P-4m2", "property": "plasma frequency and Fermi velocity", "method": {"name": "r²SCAN", "program": "The DFT code and BoltzTraP2 26.3.1", "known_error": "In our tests on 28 metals, its plasma frequencies missed the measured ones by 13% in the median and were mostly too high, most of all in the magnets Fe and FeSn, at 1.7 and 2.6 times the measured."}, "notes": ["BoltzTraP2 interpolated the bands from 720 irreducible k-points. The sums over the Fermi surface are at 300 K, without spin–orbit coupling. The plasma frequency is Drude's, unscreened. All electrons are taken to have one mean free path λ, which isn't calculated. Correlations that make electrons heavier are left out."], "structure": {"cell": {"a": 4.32, "c": 9.921}, "sites": [["La", "2g", 0, 0.5, 0.258], ["Ru", "1a", 0, 0, 0], ["Rh", "1b", 0.5, 0.5, 0], ["Rh", "2g", 0, 0.5, 0.6175], ["As", "1c", 0.5, 0.5, 0.5], ["As", "1d", 0, 0, 0.5], ["As", "2g", 0, 0.5, 0.8681]], "relaxed_in": "r²SCAN", "starting_structure": "a calculated one from the Alexandria database"}, "values": {"plasma_frequency_eV": 3.14, "rms_fermi_velocity_1e5_m_per_s": 4.11, "resistivity_times_mean_free_path_1e-16_ohm_m2": 21.8, "lowest_plasma_frequency_eV": 1.72, "highest_plasma_frequency_eV": 3.65, "resistivity_times_mean_free_path_along_best_axis_1e-16_ohm_m2": 16.3, "resistivity_times_mean_free_path_along_worst_axis_1e-16_ohm_m2": 66.6}, "ground_state": {"method": "r²SCAN", "program": "dft", "energy_above_hull_meV_per_atom": 0, "magnetic_order": "none"}, "notes_on_the_results": {"notes": ["The plasma frequency is 3.65 eV in the ab plane and 1.72 along c, with a root mean square of 3.14. On their own k-mesh, these sums have 0.41 states per eV and atom at the Fermi level.", "The resistivity times λ is 16.3 × 10⁻¹⁶ Ω m² in the ab plane and 66.6 along c, with a harmonic mean of 21.8."]}, "run_times": {"this_property": ["r²SCAN single point with band energies (10 atoms, 256 k-points, bands at 50 k-points): 30 s on 4 vCPUs (AMD EPYC).", "r²SCAN single point with band energies, 6 runs (10 atoms, 256 k-points): from 12 s (bands at 126 k-points) to 33 s (bands at 720 k-points) on 16 vCPUs (AMD EPYC), summing to 2.6 min.", "BoltzTraP2, band interpolation and Boltzmann transport, 4 runs (10 atoms, 6 bands): from 3 s (50 irreducible k-points) to 6 s (720 irreducible k-points) on 4 vCPUs (AMD EPYC), summing to 17 s.", "Together these used 44 vCPU-minutes."]}}